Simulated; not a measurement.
{"formula": "NdN", "space_group": "Fm-3m", "property": "refractive index and optical absorption", "method": {"name": "r²SCAN by independent particles, moved to HSE06's gap, without excitons, local fields, phonons or spin–orbit coupling", "program": "our DFT code"}, "notes": ["The onsets share the error of HSE06's gap. In our tests on six semiconductors with 4f electrons in the core, HSE06's gap was narrower than the measured one, mostly an edge of absorption, by 0.35 eV on average and by up to 0.6.", "The remaining notes are on the crystal's structure and ground state.", "Nd is calculated as trivalent, with its 4f electrons held in the core, so their moment and levels are left out. Its PAW file is pslibrary's, regenerated with an added f projector that was set by agreement with VASP."], "caution": "Some of these results are doubtful; see the notes after them.", "structure": {"cell": {"a": 5.156}, "sites": [["Nd", "4a", 0, 0, 0], ["N", "4b", 0.5, 0.5, 0.5]], "relaxed_in": "r²SCAN", "starting_structure": "a measured one from the Crystallography Open Database"}, "values": {"refractive_index_at_long_wavelengths": 3.75, "electronic_permittivity": 14.0, "refractive_index_at_589_nm": 2.68, "abbe_number": null, "onset_of_direct_absorption_at_1_per_μm_eV": 0.71, "onset_above_band_gap_eV": 0.13, "onset_of_direct_absorption_at_10_per_μm_eV": 0.78, "direct_absorption_at_589_nm_per_μm": 24, "efficiency_of_an_ideal_solar_cell_0.5_μm_thick_by_direct_absorption_percent": 17.2}, "ground_state": {"method": "r²SCAN", "program": "our DFT code", "energy_above_hull_meV_per_atom": 0, "magnetic_order_without_4f_moments": "none"}, "notes_on_the_results": {"notes": ["Every transition is moved up by 0.50 eV, which makes the least direct gap 0.71 eV, as in HSE06. The band gap in HSE06 is 0.58 eV, and without phonons nothing is absorbed between the two.", "The transition across r²SCAN's least direct gap, at X, is allowed: its Kane energy 2|p|²/m is 2.43 eV, as a mean over polarisations. That is summed over the 2 transitions within about 0.03 eV of the lowest.", "Up to 8 eV, the mean ε₂, smoothed, has a peak of 12 at 0.9 eV.", "Light of 589 nm lies above the direct gap, so the index there is the real part of a complex one, which we haven't tested and which can change fast with the wavelength. The index doesn't rise from 656 nm to 486, where it is 2.77 and 2.58, so it has no Abbe number.", "Sunlight (AM1.5G) offers 63.3 mA/cm² above the band gap of 0.58 eV, of which a film 500 nm thick on a mirror, with no reflection at its front, absorbs 60.0 by direct transitions. With only the radiative loss of a perfect absorber with that gap, a film's efficiency would be 17.2%. That is as uncertain as the absorption near the edge.", "The shift exceeds the gap that it corrects, so the strength of the absorption near the edge is uncertain. The 4f electrons of Nd are held in the core, so every transition from or to them is missing, and the real crystal can absorb light below these onsets.", "The remaining notes are on the crystal's structure and ground state.", "In r²SCAN, a gap as narrow as this crystal's is often half the real one, or less."], "on_the_method": {"known_error": "We have no test with 4f electrons held in the core, and in our tests on 54 other crystals with direct gaps over 1.2 eV, it missed the refractive index measured below the gap by 3% on average."}}, "run_times": {"this_property": ["Our DFT code, HSE06 single point with band energies, 2 runs (2 atoms, 432 k-points): 11 s (bands at 1 k-point) and 25 s (bands at 4 k-points) on 16 vCPUs (AMD EPYC).", "Our DFT code, r²SCAN single point with independent-particle optics, 2 runs (2 atoms, 1,024 k-points): 2 s (1 k-point for the optics, 9 empty bands) and 5 s (13 empty bands) on 4 vCPUs (AMD EPYC).", "Together these used 10 vCPU-minutes."]}}